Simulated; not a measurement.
{"formula": "Ga2Al2As2O9", "space_group": "Pbam", "property": "lattice thermal conductivity", "of": {"temperature_K": 600}, "method": {"name": "the phonons' Boltzmann equation with three-phonon, four-phonon and isotope scattering, and wave-like tunnelling between branches, on forces from r²SCAN", "program": "The DFT code, and phono3py 4.13, with our own scripts for the force constants, the four-phonon rates and the isotopes' scattering", "known_error": "In our test of r²SCAN near 300 K on 7 crystals with such strongly damped phonons, it was typically a factor of 1.4 from the measured value, and mostly too low. Our first tests had four-phonon rates from the quartic constants alone. With this record's method, on r²SCAN's or r²SCAN+rVV10's forces from the DFT code, 68 crystals' conductivities near 300 K lay a median of 12% above their measured values, and missed them by a factor of 1.3 on average. Most of those have no molecular ion."}, "notes": ["The crystal is taken as perfectly ordered, and any mixing of its elements on one kind of site, as in a solid solution, would usually lower the conductivity, and greatly if their masses differ widely.", "The conductivity is a mean over directions, for the perfect lattice as it is at 0 K, whether or not that survives to this temperature.", "The force constants were fitted to the forces in 48 randomly displaced supercells, with Born charges found by perturbation theory with r²SCAN.", "The strongest bonds set the cubic forces' share, which says little of a loosely held atom.", "The carriers' medians are weighted by the heat that each mode carries, and that of the free path needn't be the product of the other two. These medians follow whichever modes still carry the heat, so more scattering can raise them.", "Branches are counted from the lowest at each wavevector.", "The phonons' mesh has 175 wavevectors, and a listed mode's share of the heat is that of all its equivalent wavevectors together. The modes nearest Γ also stand for the longer waves that the mesh misses, so their shares, and those of the lowest frequencies, depend on the mesh. The four-phonon rates are sampled at random, so the lifetime and share of a mode that is scattered mostly that way can be far off.", "Tunnelling between branches is in the conductivity, and is left out of the shares of the heat and of the medians.", "An element's sites are numbered in the order in which the structure lists them.", "Wavevectors q are in the reciprocal axes of the conventional cell.", "The remaining notes are on the crystal's structure and ground state.", "The gap in r²SCAN is typically 20 to 30% too narrow, by our tests."], "caution": "Some of these results are doubtful; see the notes after them.", "values": {"conductivity_W_per_m_K": 3.6, "conductivity_by_axis_W_per_m_K": {"a": 3.0, "b": 3.1, "c": 4.7}, "isotopically_pure_conductivity_W_per_m_K": 3.6, "conductivity_in_100_nm_grains_W_per_m_K": 2.7, "conductivity_by_axis_within_one_100_nm_grain_W_per_m_K": {"a": 2.2, "b": 2.3, "c": 3.6}, "frequency_below_which_heat_is_carried_in_100_nm_grains_cm-1": {"50%": 72, "90%": 483}, "percent_of_heat_by_the_lowest_three_branches_in_100_nm_grains": 57, "lattice_thermal_diffusivity_mm2_per_s": 1.1, "isochoric_heat_capacity_MJ_per_m3_K": 3.22, "heat_carriers": {"median_free_path_nm": 36, "median_speed_km_per_s": 3.5, "median_lifetime_ps": 9.4, "percent_of_heat_capacity_that_carries_half_the_heat": 0.32}, "frequency_below_which_heat_is_carried_cm-1": {"50%": 50, "90%": 426}, "percent_of_heat_by_frequency_cm-1": {"0 to 100": 70, "100 to 200": 7, "200 to 300": 6, "300 to 400": 5, "400 to 500": 5, "500 to 600": 3, "over 600": 3}, "percent_of_heat_by_branch": {"1": 37, "2": 24, "3": 9, "4": 0, "5": 0, "6": 1, "7 to 90": 29}, "modes_that_carry_the_most_heat": [{"branch": 2, "at": "q = (0, 0, 1/7)", "equivalent_wavevectors": 2, "frequency_cm-1": 35, "speed_km_per_s": 4.1, "lifetime_ps": 36, "percent_of_heat": 5.4}, {"branch": 1, "at": "q = (1/5, 1/5, 1/7)", "equivalent_wavevectors": 8, "frequency_cm-1": 49, "speed_km_per_s": 3.5, "lifetime_ps": 16, "percent_of_heat": 5.2}, {"branch": 1, "at": "q = (1/5, 1/5, 0)", "equivalent_wavevectors": 4, "frequency_cm-1": 35, "speed_km_per_s": 2.9, "lifetime_ps": 41, "percent_of_heat": 5.1}, {"branch": 1, "at": "q = (0, 0, 1/7)", "equivalent_wavevectors": 2, "frequency_cm-1": 33, "speed_km_per_s": 3.9, "lifetime_ps": 39, "percent_of_heat": 5.1}, {"branch": 1, "at": "q = (1/5, 0, 0)", "equivalent_wavevectors": 2, "frequency_cm-1": 33, "speed_km_per_s": 3.7, "lifetime_ps": 40, "percent_of_heat": 5.0}, {"branch": 2, "at": "q = (0, 1/5, 0)", "equivalent_wavevectors": 2, "frequency_cm-1": 36, "speed_km_per_s": 4.1, "lifetime_ps": 30, "percent_of_heat": 4.4}, {"branch": 1, "at": "q = (0, 1/5, 1/7)", "equivalent_wavevectors": 4, "frequency_cm-1": 45, "speed_km_per_s": 3.6, "lifetime_ps": 16, "percent_of_heat": 3.0}, {"branch": 3, "at": "q = (0, 1/5, 0)", "equivalent_wavevectors": 2, "frequency_cm-1": 50, "speed_km_per_s": 5.6, "lifetime_ps": 10, "percent_of_heat": 2.9}], "heat_capacity_weighted_anharmonic_linewidth_percent_of_frequency": 4.6, "that_linewidth_without_four_phonon_scattering_percent": 3.0, "cubic_forces_at_classical_thermal_displacements_percent_of_harmonic": 19, "four_phonon_percent_of_heat_carrying_phonons_scattering": 20, "tunnelling_percent_of_conductivity": 21}, "structure": {"cell": {"a": 7.787, "b": 7.935, "c": 5.645}, "sites": [["Ga", "4g", 0.1559, 0.3376, 0], ["Al", "4e", 0, 0, 0.245], ["As", "4h", 0.1892, 0.6851, 0.5], ["O", "2c", 0, 0.5, 0], ["O", "4g", 0.1177, 0.8988, 0], ["O", "4h", 0.1354, 0.9082, 0.5], ["O", "8i", 0.1501, 0.1942, 0.2664]], "relaxed_in": "r²SCAN", "starting_structure": "a guess, made by putting other elements into another crystal's structure, and relaxing or resizing it with learned potentials"}, "ground_state": {"method": "r²SCAN", "program": "dft", "energy_above_hull_meV_per_atom": 0, "magnetic_order": "none"}, "notes_on_the_results": {"notes": ["The isotopes' scattering is by Tamura's formula, with each atom's density of modes from our own sum over 11,111 wavevectors, in place of phono3py's widths.", "The four-phonon rates are our own sum of the golden rule. Beside the quartic constants, their amplitude has the cubic ones in second order, which cancel much of the quartic term where stiff bonds swing.", "Resonances, which the three-phonon rates already count, are subtracted from the four-phonon ones, and a rate that then falls below zero is set to zero.", "The conductivity would be 30% higher without four-phonon scattering, and unchanged in the relaxation-time approximation.", "Our own correction for the longest sound waves, which phono3py's mesh samples poorly, gives 16% of the conductivity.", "The grains' walls are taken to scatter every phonon. The conductivity in grains includes 0.76 W/(m K) of tunnelling, which was calculated again with the walls' scattering added to the modes' widths. The values by axis within one grain include tunnelling.", "Tunnelling isn't calculated again for the mean values without four-phonon scattering and with one isotope of each element, but is held at 0.76 W/(m K).", "By the fitted force constants, the lowest optical mode at Γ is 99 cm⁻¹, moving the atoms mostly along c, with 69% of its kinetic energy on O (63% on O1), 15% on Ga and 15% on As; and the lowest mode of the waves that double the cell, at q = (1/2, 1/2, 0), is 74 cm⁻¹, with 30% of its kinetic energy on As, 28% on O (12% on O4), 24% on Ga and 18% on Al. A mode can be low because its atoms are heavy, so these shares needn't show which atom is held most loosely.", "At 600 K its phonons are strongly damped. Heat then also shifts their frequencies, which is left out, and can change the value by a third or more.", "A separate calculation of its harmonic spectrum, by frozen waves, found no imaginary mode at its own wavevectors."]}, "run_times": {"this_property": ["Drawing of randomly displaced supercells: 3 s on 4 vCPUs (AMD EPYC).", "r²SCAN single point, 52 runs: from 8 s (90 atoms, 4 k-points) to 46 s (150 atoms, 2×2×2 k-mesh) on 16 vCPUs (AMD EPYC), summing to 16 min.", "r²SCAN DFPT permittivity and Born charges with their ground state (30 atoms, 24 k-points, further k-points of its own for the field's response): 19 s on 16 vCPUs (AMD EPYC).", "phono3py and our own script, phonon Boltzmann transport with three-phonon scattering and randomly sampled four-phonon processes, after a fit of force constants to given forces (30 atoms, 175 three-phonon q-points): 13 min on 16 vCPUs (AMD EPYC).", "Together these used 7.7 vCPU-hours."]}}